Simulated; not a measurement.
{"formula": "Cs2SrSnBr6", "space_group": "P4/mmm", "property": "Bader charges", "method": {"name": "r²SCAN+rVV10, with Bader's analysis of the density", "program": "our DFT code", "known_error": "In our tests on over 100 crystals, our DFT code's and VASP's mean charges of an element differed by 0.01 e in the median, and by about 0.3 e at most, in perchlorates, where our DFT code's match a calculation with all the electrons."}, "notes": ["Sites are numbered by element in the order of the structure's list, and are given only where an element's atoms differ by 0.05 e or more.", "A Bader charge is not an oxidation state: in a salt it's usually smaller, and in an alloy it also counts how the atoms share the space.", "Our own script averages the atoms' charges, and gives any maximum of the density on a bond between two like atoms of a non-metal or metalloid to those atoms.", "The values leave out spin–orbit coupling.", "The remaining notes are on the crystal's structure and ground state.", "The gap of a halide in r²SCAN+rVV10 is typically 25 to 35% too narrow, by our tests.", "With spin–orbit coupling a gap in r²SCAN+rVV10 is usually too narrow, so it needn't be nearer the real one than the gap without."], "structure": {"cell": {"a": 5.845, "c": 11.725}, "sites": [["Cs", "2g", 0, 0, 0.2558], ["Sr", "1c", 0.5, 0.5, 0], ["Sn", "1d", 0.5, 0.5, 0.5], ["Br", "2e", 0, 0.5, 0.5], ["Br", "2f", 0, 0.5, 0], ["Br", "2h", 0.5, 0.5, 0.2533]], "relaxed_in": "r²SCAN+rVV10", "starting_structure": "a calculated one from the Alexandria database"}, "values": {"mean_charges_e": {"Cs": 0.89, "Sr": 1.56, "Sn": 1.2, "Br": -0.76}, "charges_of_unlike_sites_e": {"Br1": -0.69, "Br2": -0.82, "Br3": -0.76}, "mean_basin_volumes_Å3": {"Cs": 44.8, "Sr": 18.1, "Sn": 22.2, "Br": 44.3}}, "ground_state": {"method": "r²SCAN+rVV10", "program": "our DFT code", "energy_above_hull_meV_per_atom": 34, "magnetic_order": "none"}, "run_times": {"this_property": ["Our DFT code, r²SCAN+rVV10 single point with Bader charges (10 atoms, 100 k-points): 40 s on 4 vCPUs (Intel Xeon)."]}}